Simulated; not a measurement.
{"formula": "Na3MoO4Cl", "space_group": "P4/nmm", "property": "orbital make-up of the electronic states", "method": {"name": "r²SCAN, with Löwdin's projections of the states", "program": "our DFT code", "known_error": "In our tests on 61 crystals, our DFT code and VASP agreed within 0.05 eV on a centre and 1 point on a share nine times in ten, but another choice of orbitals often changes a share by 10 to 60% of itself, and typically moves a centre by 0.1 eV, or by 0.3 for an early metal's d and 0.7 for a metal's p."}, "notes": ["Our DFT code projects the states on free atoms' orbitals, made orthogonal by Löwdin's method, and our own script averages over energy, so counts and shares are approximate.", "A shell's centre is the mean energy of the middle 80% of its filled states, over all its element's atoms, and its marks are the means around their 10% and 90% points. Its count includes its share of the bonds, so a formally empty shell has one too.", "What a shell has below the lowest energy that is counted, as in the 2s bands of N, O and F, is left out, so its count can be short.", "Energies are from the valence-band top, and states are counted down to −12 eV. A shell may have gaps between its marks, so its centre is a mean and needn't be a level. Weight in a distant band can pull a mark far out, and the centre too.", "The shares of the highest filled and the lowest empty state are means over any states that are degenerate with them. Those within 0.3 eV can differ, since a flatter band nearby can outweigh that state.", "The rest of the states lies in shells that aren't named, such as most elements' outer s, or in no orbital, as between the atoms. Most metals' empty p shells aren't projected on, so their neighbours' counts and shares take in part of that weight.", "The remaining notes are on the crystal's structure and ground state.", "In a wide-gap oxide of Ti, V, Nb, Ta, Mo or W, the gap in r²SCAN is typically 0 to 15% below the measured edge of absorption, by our tests."], "values": {"filled_shells": {"Mo 4d": {"electrons_per_atom": 3.4, "centre_eV": -3.05, "lower_mark_eV": -3.4, "upper_mark_eV": -2.7}, "O 2p": {"electrons_per_atom": 4.9, "centre_eV": -1.32, "lower_mark_eV": -3.2, "upper_mark_eV": -0.1}, "Cl 3p": {"electrons_per_atom": 5.8, "centre_eV": -0.84, "lower_mark_eV": -1.5, "upper_mark_eV": -0.3}}, "shares_within_0.3_eV_of_the_valence_band_top_percent": {"O 2p": 88, "Cl 3p": 10, "the rest": 2}, "shares_within_0.3_eV_of_the_conduction_band_bottom_percent": {"Mo 4d": 54, "O 2p": 35, "the rest": 11}, "shares_of_the_highest_filled_state_percent": {"O 2p": 96, "Cl 3p": 3, "the rest": 1}, "shares_of_the_lowest_empty_state_percent": {"Mo 4d": 55, "O 2p": 32, "the rest": 14}}, "structure": {"origin_choice": 2, "cell": {"a": 7.456, "c": 5.304}, "sites": [["Na", "2c", 0.25, 0.25, 0.3566], ["Na", "4d", 0, 0, 0], ["Mo", "2b", 0.75, 0.25, 0.5], ["O", "8i", 0.25, 0.5602, 0.299], ["Cl", "2c", 0.25, 0.25, 0.8415]], "relaxed_in": "r²SCAN", "starting_structure": "a measured one from the Crystallography Open Database"}, "ground_state": {"method": "r²SCAN", "program": "our DFT code", "energy_above_hull_meV_per_atom": 1, "magnetic_order": "none"}, "run_times": {"this_property": ["Our DFT code, r²SCAN single point with density of states (18 atoms, 80 k-points, 704-point k-mesh for the density of states): 16 s on 16 vCPUs (AMD EPYC)."]}}